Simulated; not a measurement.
{"material": "YRh₂ on BeTe(001)", "family": "metallic compounds on III–V and II–VI semiconductors", "design": {"semiconductor": "BeTe", "face": "(001)", "contact": "YRh2"}, "name": "YRh₂ on BeTe(001)", "semiconductor": "BeTe", "semiconductor_face": "(001)", "contact": "YRh2", "contact_structure": "relaxed from COD 1537870", "contact_space_group": "Fd-3m", "spin": "none, so any magnetic order is left out", "terminating_element": null, "segregated_element": null, "method": "Periodic cells of alternating semiconductor and contact, each with two interfaces and its own orientation of the contact, which takes the strain. The learned potential PET-MAD chose each cell's endings and arrangement. Our DFT code then relaxed all but the semiconductor's middle in r²SCAN (PAW, 480 eV). A barrier joins r²SCAN's Fermi level to the bulk's HSE06 band edges through the electrostatic potential in that middle, with spin–orbit coupling in the valence edge. It and the interface energy are means of the cell's two interfaces. The interface energy is against the bulk semiconductor and the strained contact, whose strain energy is the learned potential's, at the chemical potentials given, which are in the middle of any range that is left free, and against the pure element for any added atoms. That with no reservoir has each cell at the potentials that favour it least, of those that the two crystals allow. A relaxation has settled once its forces are under 0.12 eV/Å and the next step promises under 0.03 eV, or once they are under 0.35 eV/Å and two steps have gained under 0.03 eV.", "check_against_measurements": {"summary": "This method failed its comparison with measurements on such contacts. Against 47 published barriers of cleanly laid contacts on III–V crystals, nearly all pure metals and two on an antimony-covered face, it was 0.30 eV off (root mean square), and 0.19 eV too low on average. The difference between two contacts on one crystal was 0.22 eV off, which is worse than the 0.17 eV of predicting none, though the difference between two semiconductors under one metal did beat that. These compounds, the ordered alloys and interface energies are unchecked. So these values are this method's, and aren't known to be a real contact's.", "properties": {}}, "notes": ["every interface is clean and at 0 K; the search lets the outer 3 to 4 Å of each crystal mix, which for a reactive metal can take up most or all of the contact, as that may be only 11 Å thick", "the search is short and can miss the lowest arrangement, and the barriers have no image lowering or band bending", "the k-mesh is shifted to leave out the zone's centre, so states at a band's very edge aren't sampled; a negative barrier means that the Fermi level lies in the band, and its size is rough", "VASP supplied the band edges' small steps from the k-mesh to the true extrema, and the spin–orbit shift", "the comparison with measurements above has no II–VI crystal; in a separate one, electron barriers on ZnS, ZnTe and CdTe were nearly 0.4 eV too low"], "caution": "Some of these results are doubtful; see the notes after them.", "electron_barrier_eV": 1.49, "hole_barrier_eV": 0.92, "hse06_band_gap_eV": 2.41, "interface_energy_J_per_m2": -0.0, "interface_energy_with_no_reservoir_J_per_m2": 1.03, "values_are": "means over the cells", "cells_without_a_result": 0, "barrier_standard_error_eV": 0.12, "barrier_standard_error_is": "from these cells' scatter", "chemical_potentials_against_the_elements_eV": {"Be": -0.47, "Te": -0.47, "Y": -1.18, "Rh": -0.59}, "cells": [{"contact_face": "(311)", "contact_strains_percent": [6.8, -3.4], "area_angstrom2": 48.1, "formula": "Be23Rh21Te28Y14", "electron_barrier_eV": 1.62, "hole_barrier_eV": 0.79, "interface_energy_J_per_m2": -0.18, "rough_electron_barriers_at_the_semiconductors_upper_and_lower_faces_from_the_field_in_its_middle_eV": [1.53, 1.7], "k_mesh": [6, 4, 1], "largest_force_eV_per_angstrom": 0.117, "relaxation_settled": true, "thickest_mixed_layer_angstrom": 2.8, "contact_atoms": 35, "contact_atoms_over_3.6_angstrom_from_the_semiconductors": 17, "structure_from_the_learned_potential": {"lattice_angstrom": [[4.002, 4.002, 0.0], [-8.005, 4.002, 0.0], [0.062, 2.371, 39.093]], "species": ["Y", "Rh", "Rh", "Rh", "Y", "Rh", "Y", "Be", "Te", "Rh", "Y", "Te", "Y", "Te", "Te", "Be", "Be", "Te", "Te", "Te", "Be", "Be", "Be", "Te", "Te", "Te", "Be", "Be", "Be", "Te", "Te", "Te", "Be", "Be", "Be", "Te", "Te", "Te", "Be", "Be", "Be", "Te", "Te", "Te", "Be", "Be", "Be", "Te", "Te", "Te", "Be", "Be", "Be", "Te", "Te", "Te", "Be", "Be", "Te", "Y", "Te", "Te", "Y", "Rh", "Rh", "Rh", "Y", "Rh", "Y", "Rh", "Rh", "Rh", "Y", "Rh", "Y", "Rh", "Rh", "Rh", "Y", "Rh", "Y", "Rh", "Rh", "Rh", "Y", "Rh"], "cartesian_positions_angstrom": [[-6.1, 4.634, -16.603], [-1.294, 5.88, -16.546], [-3.285, 3.906, -16.557], [2.643, 3.974, -16.438], [-0.327, 2.956, -16.402], [-3.692, 6.364, -15.283], [-3.05, 1.61, -14.666], [-0.475, 0.211, -14.462], [-1.994, 4.582, -14.281], [1.776, 2.605, -14.275], [-5.971, 3.621, -13.073], [-0.164, 1.768, -12.606], [2.02, 3.535, -11.6], [-3.777, 5.716, -11.418], [0.082, 5.893, -11.355], [-2.003, 5.99, -9.799], [-2.438, 2.091, -9.496], [-6.005, 4.078, -8.625], [2.014, 4.003, -8.524], [-1.973, 4.062, -8.38], [-7.911, 3.986, -7.136], [-4.107, 4.016, -7.086], [0.039, 3.992, -7.012], [-4.011, 6.012, -5.671], [0.015, 1.972, -5.667], [-0.001, 6.015, -5.651], [-2.001, 2.001, -4.245], [-2.001, 6.004, -4.245], [2.001, 2.001, -4.245], [-2.001, 4.002, -2.83], [-6.004, 4.002, -2.83], [2.001, 4.002, -2.83], [0.0, 0.0, -1.415], [0.0, 4.002, -1.415], [-4.002, 4.002, -1.415], [0.0, 2.001, 0.0], [0.0, 6.004, 0.0], [-4.002, 6.004, 0.0], [-2.001, 6.004, 1.415], [2.001, 2.001, 1.415], [-2.001, 2.001, 1.415], [-6.004, 4.002, 2.83], [2.001, 4.002, 2.83], [-2.001, 4.002, 2.83], [0.0, 4.002, 4.245], [-4.002, 4.002, 4.245], [0.0, 0.0, 4.245], [0.017, 5.973, 5.66], [-4.014, 6.026, 5.653], [-0.012, 2.006, 5.685], [-2.0, 6.004, 7.02], [1.994, 2.124, 7.082], [-2.013, 1.882, 7.123], [-2.033, 3.965, 8.411], [-5.968, 4.079, 8.363], [2.069, 3.952, 8.728], [-0.103, 3.96, 9.825], [-4.017, 3.903, 9.745], [-0.535, 5.999, 11.065], [-7.331, 3.77, 11.041], [-0.451, 2.412, 11.756], [-4.15, 5.119, 12.299], [1.307, 4.559, 13.118], [-2.501, 3.526, 13.676], [-6.475, 5.303, 13.532], [-4.319, 7.32, 13.721], [-1.457, 6.472, 14.04], [-0.747, 1.793, 14.77], [-4.065, 5.033, 15.628], [-3.151, 2.123, 15.856], [-1.167, 4.11, 15.905], [-7.055, 4.17, 15.872], [1.694, 3.267, 16.162], [-1.481, 6.495, 17.039], [-0.739, 1.714, 17.782], [-5.842, 4.873, 18.129], [0.184, 4.84, 18.116], [-3.862, 6.867, 18.094], [-2.929, 3.96, 18.438], [1.814, 3.21, 19.268], [-1.452, 6.488, 19.982], [-2.518, 1.564, 20.352], [-4.567, 5.601, 20.374], [-0.518, 3.531, 20.367], [-7.68, 4.683, 20.71], [-2.892, 3.94, 21.408]]}, "structure_relaxed_in_r2scan": {"lattice_angstrom": [[4.002, 4.002, 0.0], [-8.005, 4.002, 0.0], [0.089, 2.334, 39.091]], "species": ["Y", "Rh", "Rh", "Rh", "Y", "Rh", "Y", "Be", "Te", "Rh", "Y", "Te", "Y", "Te", "Te", "Be", "Be", "Te", "Te", "Te", "Be", "Be", "Be", "Te", "Te", "Te", "Be", "Be", "Be", "Te", "Te", "Te", "Be", "Be", "Be", "Te", "Te", "Te", "Be", "Be", "Be", "Te", "Te", "Te", "Be", "Be", "Be", "Te", "Te", "Te", "Be", "Be", "Be", "Te", "Te", "Te", "Be", "Be", "Te", "Y", "Te", "Te", "Y", "Rh", "Rh", "Rh", "Y", "Rh", "Y", "Rh", "Rh", "Rh", "Y", "Rh", "Y", "Rh", "Rh", "Rh", "Y", "Rh", "Y", "Rh", "Rh", "Rh", "Y", "Rh"], "cartesian_positions_angstrom": [[-6.119, 4.67, -16.552], [-1.278, 5.913, -16.534], [-3.318, 3.935, -16.555], [2.63, 4.104, -16.447], [-0.332, 3.014, -16.362], [-3.654, 6.465, -15.288], [-3.072, 1.66, -14.662], [-0.459, 0.317, -14.509], [-2.019, 4.622, -14.281], [1.756, 2.637, -14.33], [-6.071, 3.585, -13.049], [-0.159, 1.845, -12.63], [2.077, 3.594, -11.697], [-3.806, 5.714, -11.342], [0.067, 5.883, -11.35], [-2.001, 5.955, -9.77], [-2.442, 2.066, -9.498], [-6.001, 4.026, -8.573], [2.015, 3.964, -8.555], [-1.976, 4.026, -8.364], [-7.937, 3.97, -7.13], [-4.099, 3.996, -7.061], [0.043, 3.979, -7.024], [-4.018, 6.003, -5.661], [0.017, 1.965, -5.668], [0.005, 5.996, -5.645], [-2.001, 2.001, -4.245], [-2.001, 6.004, -4.245], [2.001, 2.001, -4.245], [-2.001, 4.002, -2.83], [-6.004, 4.002, -2.83], [2.001, 4.002, -2.83], [0.0, 0.0, -1.415], [0.0, 4.002, -1.415], [-4.002, 4.002, -1.415], [0.0, 2.001, 0.0], [0.0, 6.004, 0.0], [-4.002, 6.004, 0.0], [-2.001, 6.004, 1.415], [2.001, 2.001, 1.415], [-2.001, 2.001, 1.415], [-6.004, 4.002, 2.83], [2.001, 4.002, 2.83], [-2.001, 4.002, 2.83], [0.0, 4.002, 4.245], [-4.002, 4.002, 4.245], [0.0, 0.0, 4.245], [0.012, 5.974, 5.654], [-4.018, 6.027, 5.65], [-0.019, 2.003, 5.683], [-2.001, 5.995, 7.016], [1.989, 2.106, 7.086], [-2.023, 1.892, 7.126], [-2.061, 3.972, 8.406], [-5.972, 4.06, 8.363], [2.044, 3.955, 8.709], [-0.132, 3.961, 9.806], [-4.024, 3.95, 9.777], [-0.509, 6.005, 11.05], [-7.288, 3.826, 11.084], [-0.509, 2.454, 11.755], [-4.14, 5.134, 12.281], [1.316, 4.532, 13.116], [-2.434, 3.559, 13.671], [-6.449, 5.319, 13.549], [-4.288, 7.366, 13.707], [-1.421, 6.478, 14.039], [-0.713, 1.816, 14.766], [-4.045, 5.029, 15.57], [-3.127, 2.104, 15.87], [-1.162, 4.106, 15.968], [-7.043, 4.164, 15.922], [1.737, 3.263, 16.135], [-1.45, 6.492, 17.039], [-0.715, 1.704, 17.753], [-5.841, 4.838, 18.157], [0.223, 4.835, 18.11], [-3.842, 6.846, 18.1], [-2.935, 3.965, 18.438], [1.836, 3.227, 19.181], [-1.46, 6.464, 19.995], [-2.52, 1.537, 20.365], [-4.62, 5.612, 20.38], [-0.491, 3.533, 20.35], [-7.669, 4.689, 20.744], [-2.897, 3.942, 21.347]]}}, {"contact_face": "(111)", "contact_strains_percent": [6.8, 2.7], "area_angstrom2": 80.1, "formula": "Be40Rh38Te46Y25", "electron_barrier_eV": 1.37, "hole_barrier_eV": 1.04, "interface_energy_J_per_m2": 0.17, "rough_electron_barriers_at_the_semiconductors_upper_and_lower_faces_from_the_field_in_its_middle_eV": [1.31, 1.43], "k_mesh": [6, 2, 1], "largest_force_eV_per_angstrom": 0.088, "relaxation_settled": true, "thickest_mixed_layer_angstrom": 0.8, "contact_atoms": 63, "contact_atoms_over_3.6_angstrom_from_the_semiconductors": 42, "structure_from_the_learned_potential": {"lattice_angstrom": [[4.002, 4.002, 0.0], [-12.007, 8.005, 0.0], [2.465, 1.333, 40.138]], "species": ["Rh", "Rh", "Rh", "Rh", "Rh", "Rh", "Rh", "Rh", "Rh", "Y", "Y", "Y", "Te", "Rh", "Rh", "Y", "Y", "Y", "Te", "Te", "Te", "Te", "Te", "Be", "Be", "Be", "Be", "Be", "Te", "Te", "Te", "Te", "Te", "Be", "Be", "Be", "Be", "Be", "Te", "Te", "Te", "Te", "Te", "Be", "Be", "Be", "Be", "Be", "Te", "Te", "Te", "Te", "Te", "Be", "Be", "Be", "Be", "Be", "Te", "Te", "Te", "Te", "Te", "Be", "Be", "Be", "Be", "Be", "Te", "Te", "Te", "Te", "Te", "Be", "Be", "Be", "Be", "Be", "Te", "Te", "Te", "Te", "Te", "Be", "Be", "Be", "Be", "Be", "Te", "Te", "Te", "Te", "Te", "Be", "Be", "Be", "Be", "Y", "Te", "Te", "Te", "Te", "Te", "Be", "Y", "Y", "Y", "Rh", "Rh", "Rh", "Y", "Y", "Y", "Rh", "Rh", "Rh", "Rh", "Rh", "Rh", "Rh", "Rh", "Rh", "Y", "Y", "Y", "Rh", "Rh", "Rh", "Y", "Y", "Y", "Rh", "Rh", "Rh", "Rh", "Rh", "Rh", "Rh", "Rh", "Rh", "Y", "Y", "Y", "Rh", "Rh", "Rh", "Y", "Y", "Y"], "cartesian_positions_angstrom": [[-1.693, 3.751, -15.843], [-8.201, 10.437, -15.951], [-0.803, 1.089, -15.931], [-7.546, 7.84, -15.876], [0.23, 5.619, -15.809], [-10.186, 8.472, -15.93], [-4.87, 7.182, -15.793], [-2.356, 6.421, -15.601], [-6.851, 5.156, -15.756], [-9.255, 6.003, -14.52], [-4.664, 4.258, -14.155], [1.233, 2.982, -14.524], [-2.151, 1.98, -13.844], [-8.651, 9.02, -13.776], [-3.493, 7.808, -13.443], [-1.441, 4.999, -13.303], [0.342, -0.003, -13.424], [-6.343, 7.153, -13.352], [-3.937, 5.94, -11.526], [-8.059, 5.641, -11.461], [-8.014, 9.846, -11.345], [0.143, 2.307, -11.368], [-0.059, 6.364, -11.089], [-6.022, 5.928, -9.985], [-6.019, 9.891, -9.951], [-1.921, 2.095, -9.94], [-9.972, 10.043, -9.881], [-2.025, 6.025, -9.788], [-6.017, 7.922, -8.533], [-10.0, 7.953, -8.562], [-2.059, 8.036, -8.45], [2.064, 4.062, -8.515], [-1.985, 4.028, -8.432], [-8.029, 7.978, -7.105], [0.055, 4.03, -7.073], [-4.051, 8.011, -7.051], [-11.973, 8.001, -7.085], [-4.011, 4.006, -7.053], [0.022, 2.006, -5.674], [-8.023, 6.006, -5.66], [-8.002, 9.989, -5.686], [0.004, 6.011, -5.65], [-4.006, 6.008, -5.657], [-6.004, 10.006, -4.245], [-2.001, 6.004, -4.245], [-6.004, 6.004, -4.245], [2.001, 2.001, -4.245], [-2.001, 2.001, -4.245], [-10.006, 8.005, -2.83], [-2.001, 8.005, -2.83], [-6.004, 8.005, -2.83], [2.001, 4.002, -2.83], [-2.001, 4.002, -2.83], [-4.002, 8.005, -1.415], [0.0, 4.002, -1.415], [-4.002, 4.002, -1.415], [-8.005, 8.005, -1.415], [4.002, 4.002, -1.415], [-8.005, 6.004, 0.0], [0.0, 6.004, 0.0], [-4.002, 6.004, 0.0], [-8.005, 10.006, 0.0], [0.0, 2.001, 0.0], [-2.001, 6.004, 1.415], [2.001, 2.001, 1.415], [-2.001, 2.001, 1.415], [-6.004, 6.004, 1.415], [-6.004, 10.006, 1.415], [-2.001, 8.005, 2.83], [2.001, 4.002, 2.83], [-2.001, 4.002, 2.83], [-6.004, 8.005, 2.83], [-10.006, 8.005, 2.83], [0.0, 4.002, 4.245], [-8.005, 8.005, 4.245], [4.002, 4.002, 4.245], [-4.002, 4.002, 4.245], [-4.002, 8.005, 4.245], [0.009, 6.003, 5.718], [-8.002, 10.001, 5.645], [-0.006, 2.019, 5.666], [-3.994, 5.988, 5.677], [-8.02, 6.001, 5.634], [-10.005, 10.0, 7.031], [-6.007, 10.004, 7.035], [-6.028, 6.008, 7.018], [-1.97, 2.096, 7.14], [-2.003, 5.913, 7.141], [2.123, 3.996, 8.436], [-9.992, 7.989, 8.468], [-6.109, 7.999, 8.45], [-2.104, 8.017, 8.423], [-2.044, 4.005, 8.717], [0.131, 3.863, 9.722], [-4.128, 8.178, 9.74], [-7.956, 11.833, 9.904], [-8.04, 8.062, 9.926], [-5.253, 3.999, 11.31], [0.503, 1.893, 11.196], [-8.183, 6.05, 11.274], [-7.876, 9.942, 11.561], [0.446, 5.482, 11.67], [-4.012, 6.604, 11.751], [-1.552, 2.806, 12.083], [-6.719, 7.405, 13.473], [-1.951, 5.561, 13.749], [3.21, 4.238, 13.444], [-5.896, 10.247, 13.435], [-0.04, 3.387, 13.547], [-4.838, 4.8, 13.802], [-9.632, 9.102, 14.225], [-3.737, 8.367, 14.449], [-2.883, 2.548, 14.654], [-7.36, 11.242, 15.656], [-8.632, 6.803, 15.782], [-0.691, 4.526, 15.969], [-1.374, 7.331, 15.988], [-5.946, 6.027, 15.914], [-0.113, 1.899, 15.787], [1.872, 3.778, 15.77], [-6.521, 8.757, 15.832], [-3.419, 5.248, 16.096], [-9.295, 9.317, 17.422], [-4.018, 7.919, 17.6], [-2.669, 2.62, 17.73], [-7.095, 7.154, 17.928], [-1.731, 5.719, 18.05], [-0.485, 0.363, 17.852], [-6.23, 10.268, 18.361], [-4.961, 4.857, 18.583], [0.446, 3.485, 18.459], [-5.564, 7.554, 20.099], [-0.278, 6.16, 20.168], [-10.92, 8.864, 19.975], [-7.576, 5.541, 20.042], [-2.254, 4.206, 20.187], [-8.921, 10.854, 19.999], [-8.252, 8.21, 20.004], [-2.917, 6.854, 20.134], [-1.594, 1.516, 20.102], [-6.239, 10.176, 21.609], [-4.874, 4.881, 21.816], [0.372, 3.534, 21.723], [-3.972, 8.006, 22.225], [-2.786, 2.678, 22.269], [-9.387, 9.325, 22.103], [-7.192, 7.106, 22.512], [-1.814, 5.817, 22.755], [-0.496, 0.411, 22.474]]}, "structure_relaxed_in_r2scan": {"lattice_angstrom": [[4.002, 4.002, 0.0], [-12.007, 8.005, 0.0], [2.435, 1.308, 40.1]], "species": ["Rh", "Rh", "Rh", "Rh", "Rh", "Rh", "Rh", "Rh", "Rh", "Y", "Y", "Y", "Te", "Rh", "Rh", "Y", "Y", "Y", "Te", "Te", "Te", "Te", "Te", "Be", "Be", "Be", "Be", "Be", "Te", "Te", "Te", "Te", "Te", "Be", "Be", "Be", "Be", "Be", "Te", "Te", "Te", "Te", "Te", "Be", "Be", "Be", "Be", "Be", "Te", "Te", "Te", "Te", "Te", "Be", "Be", "Be", "Be", "Be", "Te", "Te", "Te", "Te", "Te", "Be", "Be", "Be", "Be", "Be", "Te", "Te", "Te", "Te", "Te", "Be", "Be", "Be", "Be", "Be", "Te", "Te", "Te", "Te", "Te", "Be", "Be", "Be", "Be", "Be", "Te", "Te", "Te", "Te", "Te", "Be", "Be", "Be", "Be", "Y", "Te", "Te", "Te", "Te", "Te", "Be", "Y", "Y", "Y", "Rh", "Rh", "Rh", "Y", "Y", "Y", "Rh", "Rh", "Rh", "Rh", "Rh", "Rh", "Rh", "Rh", "Rh", "Y", "Y", "Y", "Rh", "Rh", "Rh", "Y", "Y", "Y", "Rh", "Rh", "Rh", "Rh", "Rh", "Rh", "Rh", "Rh", "Rh", "Y", "Y", "Y", "Rh", "Rh", "Rh", "Y", "Y", "Y"], "cartesian_positions_angstrom": [[-1.706, 3.764, -15.845], [-8.168, 10.458, -15.998], [-0.775, 1.099, -15.887], [-7.525, 7.838, -15.897], [0.243, 5.637, -15.814], [-10.173, 8.454, -15.934], [-4.856, 7.218, -15.811], [-2.354, 6.387, -15.598], [-6.824, 5.213, -15.728], [-9.247, 5.994, -14.509], [-4.64, 4.229, -14.13], [1.276, 2.968, -14.502], [-2.158, 1.989, -13.85], [-8.568, 9.073, -13.799], [-3.522, 7.803, -13.442], [-1.41, 4.983, -13.322], [0.377, -0.031, -13.433], [-6.342, 7.162, -13.36], [-3.927, 5.932, -11.507], [-8.078, 5.649, -11.461], [-8.055, 9.835, -11.327], [0.125, 2.282, -11.352], [-0.071, 6.304, -11.067], [-6.021, 5.918, -10.001], [-6.04, 9.901, -9.964], [-1.93, 2.086, -9.924], [-9.994, 10.042, -9.873], [-2.03, 6.034, -9.784], [-6.027, 7.926, -8.533], [-10.015, 7.955, -8.549], [-2.055, 8.038, -8.447], [2.05, 4.054, -8.493], [-1.991, 4.027, -8.428], [-8.034, 7.975, -7.107], [0.042, 4.03, -7.069], [-4.052, 8.012, -7.062], [-11.982, 7.997, -7.081], [-4.011, 4.005, -7.055], [0.018, 2.006, -5.666], [-8.024, 6.003, -5.653], [-8.005, 9.988, -5.675], [0.002, 6.013, -5.644], [-4.008, 6.01, -5.651], [-6.004, 10.006, -4.245], [-2.001, 6.004, -4.245], [-6.004, 6.004, -4.245], [2.001, 2.001, -4.245], [-2.001, 2.001, -4.245], [-10.006, 8.005, -2.83], [-2.001, 8.005, -2.83], [-6.004, 8.005, -2.83], [2.001, 4.002, -2.83], [-2.001, 4.002, -2.83], [-4.002, 8.005, -1.415], [0.0, 4.002, -1.415], [-4.002, 4.002, -1.415], [-8.005, 8.005, -1.415], [4.002, 4.002, -1.415], [-8.005, 6.004, 0.0], [0.0, 6.004, 0.0], [-4.002, 6.004, 0.0], [-8.005, 10.006, 0.0], [0.0, 2.001, 0.0], [-2.001, 6.004, 1.415], [2.001, 2.001, 1.415], [-2.001, 2.001, 1.415], [-6.004, 6.004, 1.415], [-6.004, 10.006, 1.415], [-2.001, 8.005, 2.83], [2.001, 4.002, 2.83], [-2.001, 4.002, 2.83], [-6.004, 8.005, 2.83], [-10.006, 8.005, 2.83], [0.0, 4.002, 4.245], [-8.005, 8.005, 4.245], [4.002, 4.002, 4.245], [-4.002, 4.002, 4.245], [-4.002, 8.005, 4.245], [0.014, 6.01, 5.703], [-7.995, 10.001, 5.637], [0.004, 2.015, 5.654], [-3.988, 5.989, 5.67], [-8.012, 6.004, 5.631], [-9.995, 9.999, 7.031], [-5.996, 10.001, 7.042], [-6.021, 6.011, 7.031], [-1.959, 2.086, 7.133], [-1.996, 5.935, 7.138], [2.133, 3.99, 8.432], [-9.978, 7.992, 8.46], [-6.08, 8.004, 8.456], [-2.073, 8.028, 8.428], [-2.007, 4.013, 8.673], [0.149, 3.876, 9.736], [-4.093, 8.188, 9.753], [-7.928, 11.857, 9.909], [-8.026, 8.067, 9.926], [-5.237, 3.989, 11.361], [0.439, 1.908, 11.188], [-8.174, 6.067, 11.27], [-7.884, 9.952, 11.55], [0.461, 5.458, 11.682], [-4.041, 6.626, 11.725], [-1.583, 2.849, 12.115], [-6.728, 7.38, 13.493], [-1.984, 5.533, 13.76], [3.195, 4.264, 13.456], [-5.896, 10.251, 13.457], [-0.04, 3.371, 13.608], [-4.857, 4.797, 13.834], [-9.644, 9.135, 14.21], [-3.774, 8.349, 14.45], [-2.903, 2.532, 14.658], [-7.386, 11.252, 15.652], [-8.587, 6.828, 15.782], [-0.706, 4.536, 15.995], [-1.396, 7.308, 15.982], [-5.977, 6.018, 15.932], [-0.135, 1.872, 15.84], [1.883, 3.754, 15.763], [-6.517, 8.764, 15.846], [-3.423, 5.232, 16.11], [-9.303, 9.323, 17.404], [-4.02, 7.925, 17.598], [-2.693, 2.628, 17.748], [-7.105, 7.167, 17.943], [-1.759, 5.761, 18.05], [-0.492, 0.373, 17.882], [-6.226, 10.273, 18.322], [-4.967, 4.862, 18.593], [0.434, 3.478, 18.448], [-5.573, 7.567, 20.096], [-0.301, 6.134, 20.157], [-10.913, 8.856, 19.957], [-7.58, 5.537, 20.023], [-2.274, 4.214, 20.173], [-8.927, 10.833, 19.97], [-8.25, 8.218, 19.998], [-2.921, 6.836, 20.137], [-1.605, 1.501, 20.085], [-6.25, 10.193, 21.569], [-4.88, 4.869, 21.825], [0.349, 3.526, 21.739], [-3.962, 8.008, 22.18], [-2.794, 2.679, 22.22], [-9.405, 9.341, 22.075], [-7.181, 7.108, 22.488], [-1.82, 5.792, 22.749], [-0.521, 0.403, 22.456]]}}], "notes_on_the_results": {"notes": ["in cells 1 and 2 the two interfaces together are rich in the semiconductor's anions, as the search could choose among a face's endings and add atoms; a real contact with fewer to draw on could have another barrier", "in 1 of its 2 cells the two crystals have mixed, so the interface isn't abrupt: the barrier there is that of the mixed layer found, and not of the contact's own crystal and face, and the interface energy includes the heat of that reaction, as far as this thin cell and short search let it go", "the search could add or remove atoms at the chemical potentials given, as if from a reservoir, and the interface energy includes what that gained; had the two crystals been their only source, with pure elements left over, the same cells would give 1.03 J/m², or less if those elements reacted in turn"]}, "run_times": ["structure search with the learned potential PET-MAD, 3 runs (86 to 149 atoms): 616 to 894 s each on 16 vCPUs (AMD EPYC).", "r²SCAN relaxation in our DFT code, 2 runs (86 to 149 atoms): 152 to 202 s each on 16 vCPUs (AMD EPYC).", "r²SCAN single point in our DFT code (86 atoms): 293 s on 16 vCPUs (AMD EPYC).", "r²SCAN single point in our DFT code (149 atoms): 185 s on 16 vCPUs (AMD EPYC)."]}